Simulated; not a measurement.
{"formula": "SrSnSe2", "space_group": "P4/mmm", "property": "band gap", "method": {"name": "HSE06, without phonons or spin–orbit coupling, but for the values that name the coupling", "program": "dft", "known_error": "In our tests on 27 semiconductors to which it gave under 1 eV, HSE06 missed the measured gap by 0.2 eV on average."}, "notes": ["The change that spin–orbit coupling makes to the gap is from HSE06 made self-consistent with it.", "The gap with the coupling is the one to compare with measurement.", "In our tests on 16 gaps under 4 eV, HSE06 with the coupling was 0.2 eV narrower than measured on average, and it can be 1 eV narrower in an ionic crystal."], "caution": "Some of these results are doubtful; see the notes after them.", "structure": {"cell": {"a": 4.33, "c": 6.123}, "sites": [["Sr", "1a", 0, 0, 0], ["Sn", "1d", 0.5, 0.5, 0.5], ["Se", "1b", 0, 0, 0.5], ["Se", "1c", 0.5, 0.5, 0]], "relaxed_in": "r²SCAN+rVV10", "starting_structure": "a calculated one, made by putting other elements into a structure from the Materials Project or the Crystallography Open Database and relaxing it with the learned potential PET-OMat"}, "values": {"band_gap_eV": 0.28, "gap_type": "direct", "valence_top_at": "R", "conduction_bottom_at": "R", "least_direct_gap_eV": 0.28, "band_gap_with_spin_orbit_eV": 0.16, "least_direct_gap_with_spin_orbit_eV": 0.16}, "ground_state": {"method": "r²SCAN+rVV10", "program": "dft", "energy_above_hull_meV_per_atom": 29, "band_gap_eV": 0.12, "band_gap_with_spin_orbit_eV": 0.0, "magnetic_order": "none"}, "notes_on_the_results": {"notes": ["In so narrow a gap the coupling may have inverted the bands, which this calculation doesn't check.", "The remaining notes are on the crystal's structure and ground state.", "Another structure of this formula, one from Alexandria in space group Cm, lies 11 meV per atom below the crystal."]}, "run_times": {"this_property": ["HSE06 single point with band energies, 3 runs (4 atoms, 245 k-points): from 13 s to 17 s (both of those: bands at 7 k-points) on 16 vCPUs (AMD EPYC), summing to 45 s.", "HSE06+SOC single point with band energies, 3 runs (4 atoms, 245 k-points): from 1.7 min to 2.9 min (both of those: bands at 7 k-points) on 16 vCPUs (AMD EPYC), summing to 7.1 min.", "Together these used 2.1 vCPU-hours."]}}